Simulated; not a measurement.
{"formula": "NaF", "space_group": "Fm-3m", "property": "the elastic constants, and the bulk, shear and Young's moduli, in HSE06", "method": {"name": "small strains in HSE06, starting from the crystal as relaxed in HSE06", "program": "dft", "run_in": "HSE06", "as_run": ["The DFT code strained the relaxed crystal in HSE06. Its stresses are corrected for a coarse k-mesh by runs of r²SCAN."], "in_general": "The crystal is relaxed in HSE06, with D3 dispersion if its ground state is in HSE06+D3 or has layers, chains or molecules, and strained slightly along each independent direction, in its magnetic order. Each cell's atoms are relaxed on a coarse k-mesh, and r²SCAN's change of stress on a fine one corrects for that, except in magnetic, correlated or nearly gapless insulators. The moduli are Hill's means at 0 K. The DFT code relaxes the crystal and each strained cell's atoms, and gives the stresses. Our own scripts combine them and fit the constants."}, "notes": ["The DFT code strained the relaxed crystal in HSE06. Its stresses are corrected for a coarse k-mesh by runs of r²SCAN."], "values": {"bulk_modulus_in_HSE06_in_GPa": 50, "shear_modulus_in_HSE06_in_GPa": 33, "Young's_modulus_in_HSE06_in_GPa": 80}, "structure": {"cell": {"a": 4.637}, "sites": [["Na", "4a", 0, 0, 0], ["F", "4b", 0.5, 0.5, 0.5]], "relaxed_in": "HSE06", "starting_structure": "a measured one from the Crystallography Open Database"}, "notes_on_the_results": {"notes": ["Elastic constants in GPa (atoms relaxed under strains of about 1%): C₁₁ = 102, C₁₂ = 23.5, C₄₄ = 28.8.", "A polycrystal, by Hill's mean: bulk modulus 49.5 GPa, shear modulus 32.6 GPa, Young's modulus 80.2 GPa, Poisson's ratio 0.23.", "Held at the hybrid's lattice and not its own, and with its atoms relaxed, r²SCAN gives a bulk modulus of 47.8 GPa and a shear modulus of 33.3 GPa."]}, "run_times": {"this_calculation": ["r²SCAN relaxation in a fixed cell for the elastic constants, 3 runs (2 atoms, 9×9×9 k-mesh, 1 step): 1 to 2 s each on 4 vCPUs (Intel Xeon), summing to 5 s.", "HSE06 relaxation in a fixed cell for the elastic constants, 2 runs (2 atoms, 5×5×5 k-mesh, 1 step): 2 to 3 s each on 16 vCPUs (Intel Xeon).", "r²SCAN single point for the elastic constants, 4 runs (2 atoms): from 1 s (5×5×5 k-mesh) to 2 s (9×9×9 k-mesh) on 4 vCPUs (Intel Xeon), summing to 6 s.", "Together these used 2.1 vCPU-minutes."]}}